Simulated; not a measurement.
{"step": "CHCHCHCCHCHO* → CHCHCHCCHCO* + H*", "face": "Ir(111)", "about": "Part of a network of reactions for the thermal atomic layer deposition of Ir on itself. The slab was cut from the crystal at rev-vdW-DF2's lattice (a = 3.859 Å), and is 11.1 Å thick, with its lowest 67% of atoms held. In rev-vdW-DF2's tests of this slab with Cl, CO and an adatom, a finer k-mesh than the energies' moved an energy of adsorption by up to 0.02 eV (1.0%), a wider cell (where the site was the same) by 0.05 eV (2.3%), and more held layers by 0.06 eV (2.9%), where the percentages are of those energies' mean size.", "method": "Plane-wave PAW DFT in our DFT code. rev-vdW-DF2 made the structures and vibrations, from starts that learned potentials proposed, and r²SCAN+rVV10, optB88-vdW and RPBE are single points on those structures. optB88-vdW is close kin to rev-vdW-DF2, so their agreement shows little, and RPBE has no dispersion, so it binds large fragments too weakly. A star marks what is adsorbed. Each fragment is alone in its cell on a clean face, where a film that grows is crowded and rough. Energies are electronic, with no zero-point energy unless they say so. The slab is Ir96, with its lowest 64 atoms held, in a cell of 1.03 nm² by 27.5 Å, with a dipole correction. Its k-mesh is 2×2 shifted for structures and 3×3 shifted for energies, which are extrapolated from a Gaussian smearing of 0.2 eV. Each energy had a search for lower electronic states. rev-vdW-DF2's also tested for a magnet, and the other methods have spin only where it found one. Wavenumbers are with the slab held still, so by the reduced mass the stretch of a bond to one of its atoms is too low, by up to about half where that atom is much the lighter. Reactants and products are each at their lowest found, and apart, from runs that aren't among those timed here. Atoms count as bonded within 1.22 times the sum of their covalent radii plus 0.1 Å, and hollows of different stacking aren't told apart.", "search": "The learned potential PET-MAD began 18 scans and 40 guesses with the bonds half made, and refined the lowest, which it also tried at 24 other places. Another learned potential climbed from 32 copies of the lowest tops. DFT tried 2 of the lowest paths, and a lower one may exist. Moves between sites and conformers are taken to be faster than the step. One calculator jumped between all these structures, which is the likely cause of any warning on its trajectory's energy.", "known_errors": ["Against 15 barriers of small molecules on Ru, Rh, Ir and NiAl, derived from measurements (three are those of functionals that match molecular beams, one of them RPBE), the mean absolute error was 0.41 eV (46% of the mean size) in rev-vdW-DF2, 0.50 (55%) in r²SCAN+rVV10, 0.35 (39%) in optB88-vdW and 0.16 (18%) in RPBE. On average rev-vdW-DF2 put the 7 from the gas 0.56 eV (77%) too low, the 5 splittings on the surface 0.29 eV (31%) too low and the 3 recombinations 0.28 eV (22%) too high. In rev-vdW-DF2, 29 differences between them of over 0.2 eV (0.87 on average) were 58% off, and 86% had the right sign. So rev-vdW-DF2 missed our pass mark (0.2 eV and 25%, with differences under 50% off and 85% right in sign). RPBE met it. Trends between faces are barely tested. No measured case had a halogen, a precursor or a large ligand, or was on Mo or a silicide.", "A random 162 steps were searched again on PET-MAD alone, about three times as hard and from another seed. In rev-vdW-DF2 its top was over 0.1 eV lower (about 14% of a typical barrier) in 24, and that much higher in 11. Only 10 of the lower ones were converged saddles that lead to the products, and those were at most 0.5 eV lower.", "As a test of the program alone, VASP made r²SCAN+rVV10 single points on the same structures for 1099 steps of smaller fragments without spin. Its barriers differed from our DFT code's by a mean 0.004 eV (0.6% of their mean size), and by at most 0.03."], "outcome": "The top is a saddle that was converged on DFT's forces, with a negative curvature along its mode. DFT relaxations from its two sides gave the structures before and after it. Those could stop at 0.05 eV/Å, so either may be a shelf and no true minimum.", "top_above_the_reactants_eV": {"rev-vdW-DF2": 0.23, "r²SCAN+rVV10": 0.25, "optB88-vdW": 0.28, "RPBE": 0.14, "range": "0.14 eV, 62% of their mean size (0.05 eV without RPBE)"}, "reaction_energy_eV": {"rev-vdW-DF2": -0.49, "r²SCAN+rVV10": -0.62, "optB88-vdW": -0.41, "RPBE": -0.39, "range": "0.23 eV, 48% of their mean size (0.21 eV without RPBE)", "signs": "agree"}, "rates": {"about": "By transition-state theory, at kT/h over the highest in free energy of the top and the two sides, with no tunnelling, diffusion or count of equivalent paths. Where two fragments meet, a constant is per site, and is to be multiplied by both coverages. The adsorbate's atoms vibrate harmonically on a rigid slab, with imaginary modes and those under 50 cm⁻¹ raised to that, which understates the entropy of what is loosely bound.", "°C": [200, 300, 400], "forward": {"rev-vdW-DF2_zero_point_change_to_the_top_eV": -0.1, "rev-vdW-DF2_prefactor_over_the_top_at_300_°C_per_s": "5.5e+12", "log10_rate_constant_per_s": {"rev-vdW-DF2": [11.4, 11.6, 11.8], "r²SCAN+rVV10": [11.2, 11.5, 11.7], "optB88-vdW": [10.9, 11.2, 11.5], "RPBE": [12.3, 12.4, 12.5], "range": [1.4, 1.2, 1.0], "range_without_RPBE": [0.5, 0.4, 0.3]}}, "backward": {"rev-vdW-DF2_zero_point_change_to_the_top_eV": 0.01, "rev-vdW-DF2_prefactor_over_the_top_at_300_°C_per_s": "1.0e+13", "log10_rate_constant_per_s": {"rev-vdW-DF2": [5.2, 6.6, 7.5], "r²SCAN+rVV10": [3.6, 5.3, 6.4], "optB88-vdW": [5.6, 6.9, 7.8], "RPBE": [7.3, 8.3, 9.0], "range": [3.7, 3.0, 2.6], "range_without_RPBE": [2.0, 1.6, 1.4]}}}, "in_rev-vdW-DF2": {"apart": {"CHCHCHCCHCHO*": "C to 2 Ir (×2); C to 1 Ir (×3); O to 1 Ir", "CHCHCHCCHCO*": "C to 2 Ir (×3); C to 1 Ir (×3); O to 1 Ir", "H*": "H to 1 Ir"}, "along_the_path": {"before": {"eV_against_the_top_on_the_structures_mesh": -0.04, "parting_C10–H11_Å": 1.21, "bonded": "C to 2 Ir; C to 1 Ir (×3); C to 3 Ir; H to 1 Ir"}, "top": {"eV_against_the_top_on_the_structures_mesh": 0.0, "parting_C10–H11_Å": 1.34, "bonded": "C to 2 Ir; C to 1 Ir (×4); C to 3 Ir; H to 1 Ir"}, "after": {"eV_against_the_top_on_the_structures_mesh": -0.59, "parting_C10–H11_Å": 2.63, "bonded": "C to 2 Ir; C to 1 Ir (×4); C to 3 Ir; H to 3 Ir"}}, "at_the_top": {"bonds_to_the_slab_Å": {"C1–Ir(s)": [2.04, 2.21], "C3–Ir(s)": [2.18], "C5–Ir(s)": [2.13], "C7–Ir(s)": [2.02, 2.45, 2.47], "C8–Ir(s)": [2.18], "C10–Ir(s)": [2.38], "H11–Ir(s)": [1.72]}, "own_bonds_Å": {"C1–C3": 1.44, "C3–C5": 1.5, "C5–C7": 1.46, "C7–C8": 1.45, "C8–C10": 1.47, "C10–H11": 1.34, "C10–O12": 1.21}, "bader_charge_e": -0.55, "bader_charges_e": {"C1": -0.24, "C3": -0.06, "C5": -0.07, "C7": -0.19, "C8": -0.09, "C10": 0.92, "O12": -1.07}, "work_function_eV": {"clean": 5.75, "with_it": 5.11}, "d_band_centre_of_the_bonded_atoms_when_clean_eV": -2.13, "largest_move_of_a_slab_atom_Å": 0.14, "wavenumbers_cm-1": "114i 84 164 252 279 315 364 390 422 430 494 516 556 604 615 804 814 856 895 913 941 957 1015 1089 1115 1128 1194 1264 1321 1325 1609 1727 2926 2960 2982 3010", "structure_Å": "C1 0.00 0.00 1.70; H2 0.78 -0.53 2.27; C3 -0.33 1.33 2.13; H4 0.32 1.79 2.89; C5 -1.73 1.84 2.04; H6 -2.43 1.42 2.77; C7 -1.90 3.25 1.67; C8 -3.02 4.03 2.15; H9 -3.68 3.59 2.91; C10 -2.95 5.50 2.25; H11 -1.81 6.01 1.76; O12 -3.53 6.22 3.02; Ir(s) -0.90 -0.91 0.12; Ir(s) 0.54 1.46 0.13; Ir(s) -2.28 1.45 0.02; Ir(s) -3.66 3.85 0.08; Ir(s) -0.82 3.85 0.07; Ir(s) -2.24 6.21 0.10"}}, "run_times": ["a search for a fragment's poses with the learned potential PET-MAD (108 atoms): 887 s on 16 vCPUs (AMD EPYC).", "a search for a step's saddles with the learned potential PET-MAD (108 atoms): 1,279 s on 16 vCPUs (AMD EPYC).", "rev-vdW-DF2 search for a saddle and its ends in our DFT code, with the learned potential PET-MAD choosing the steps (108 atoms): 953 s on 16 vCPUs (AMD EPYC).", "rev-vdW-DF2 relaxation of a slab in our DFT code (96 atoms): 58 s on 16 vCPUs (AMD EPYC).", "rev-vdW-DF2 single point on a slab in our DFT code, with a search for lower electronic states, 3 runs (96 to 108 atoms): 30 to 639 s each on 16 vCPUs (AMD EPYC).", "r²SCAN+rVV10 single point on a slab in our DFT code, with a search for lower electronic states, 2 runs (96 to 108 atoms): 206 to 334 s each on 16 vCPUs (AMD EPYC).", "optB88-vdW single point on a slab in our DFT code, with a search for lower electronic states, 2 runs (96 to 108 atoms): 52 to 113 s each on 16 vCPUs (AMD EPYC).", "RPBE single point on a slab in our DFT code, with a search for lower electronic states, 2 runs (96 to 108 atoms): 39 to 88 s each on 16 vCPUs (AMD EPYC).", "searches for saddles and their ends with a learned potential, and not DFT (108 atoms): 26 s on one shared H100.", "rev-vdW-DF2 force constants of an adsorbate by finite differences in our DFT code, 2 runs (108 atoms): 1,011 to 1,026 s each on 16 vCPUs (AMD EPYC)."]}